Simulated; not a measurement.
{"material": "amorphous Zn₀.₈Y₀.₂O₁.₁ on GaN", "family": "amorphous insulators on GaN and silicon carbide", "design": {"channel": "GaN", "host": "Zn", "guest": "Y", "share": 0.2, "nitrogen": 0}, "what": "one cell of amorphous Zn₀.₈Y₀.₂O₁.₁", "formula": "Y12Zn48O66", "method": "Quenched from the melt with the learned potential PET-MAD, which also gave the vibrations, and relaxed with its cell in r²SCAN (our DFT code). The gap with vibrations is from one snapshot, so its difference from the gap at rest is noisy. A gap is at Γ. It passes over one filled level for every 20 anions, and up to as many empty ones that are spread over fewer than ten atoms. The optical permittivity is from r²SCAN in VASP.", "check_against_measurements": {"summary": "Barriers for holes were compared with 18 photoemission values from three groups, mostly of simple oxides on GaN. A change of insulator within one group's values was 0.63 eV off, against 1.03 eV for predicting no change, but among the metal oxides alone it was hardly better than predicting no change. Barriers for electrons failed the same check (1.6 eV off, no better than no change), and oxynitrides, the interface's own dipole and the other properties are unchecked.", "properties": {"barrier for holes": {"bar": "missed, with an error in a change of 0.63 eV, where 0.5 was allowed and predicting no change gives 1.03", "least_change_taken_as_resolved": "0.65 eV"}}, "failed": {"barrier for electrons": "an error in a change of 1.63 eV, against a bar of 0.50 and 1.60 for predicting no change"}}, "known_limit": "Against 12 measured cases on GaN and SiC, ten of this method's conduction edges were within about 0.8 eV, as often high as low. MgO's was about 3 eV too low, and that of an oxide of Al and Ti 1.5 eV too high. So a change in the barrier for electrons between insulators was no better than predicting none.", "caveats": ["By our own rule, a cell is partly crystallised if its cations' strongest Bragg peak is over half a perfect crystal's. Glassy ones have 0.15 to 0.4 of it, and some lie between.", "The hybrid's gaps of these glasses can miss those of real films by about 2 eV either way. Silica's is 9.9 eV against a measured 8.9 (Afanas'ev and Stesmans, 2000), and MgO's barriers on GaN are 2.3 eV for holes and 0.1 for electrons, against a measured 1.2 and 2.8 (Supardan and colleagues, 2019)."], "quench_ps": 14.4, "partly_crystallised": false, "density_g_cm3": 5.238, "optical_permittivity_zz": 4.051, "gap_ev": {"r2scan": 1.964, "hse06": 3.135, "dielectric_dependent_pbe0": 3.831, "dielectric_dependent_pbe0_with_vibrations": 3.748}, "cations": {"Y": {"anions_around": 6.083, "median_bond_angstrom": 2.292}, "Zn": {"anions_around": 3.875, "median_bond_angstrom": 1.97}}, "largest_force_left_ev_angstrom": 0.022, "structure_from_learned_potential": {"lattice_angstrom": [[11.834, 0.0, 0.0], [0.0, 11.834, 0.0], [0.0, 0.0, 11.834]], "sites_fractional": [["Zn", 0.2617, 0.6911, 0.1754], ["O", 0.0056, 0.4694, 0.3746], ["O", 0.0949, 0.9331, 0.5923], ["O", 0.5736, 0.0303, 0.1059], ["O", 0.0976, 0.4547, 0.601], ["Zn", 0.0696, 0.8347, 0.2549], ["Zn", 0.9048, 0.6874, 0.7675], ["Zn", 0.1933, 0.1818, 0.2963], ["O", 0.8234, 0.377, 0.021], ["Y", 0.683, 0.6721, 0.5871], ["Zn", 0.4718, 0.6928, 0.3233], ["O", 0.3764, 0.1862, 0.9866], ["O", 0.8302, 0.6652, 0.9942], ["Zn", 0.9685, 0.7538, 0.0039], ["O", 0.1205, 0.2189, 0.5987], ["Y", 0.0019, 0.3137, 0.4842], ["Zn", 0.0121, 0.9938, 0.4579], ["O", 0.3585, 0.9079, 0.9607], ["Zn", 0.1559, 0.4151, 0.2739], ["Y", 0.8785, 0.1584, 0.691], ["Y", 0.7188, 0.155, 0.0244], ["Y", 0.3859, 0.0446, 0.0875], ["O", 0.4137, 0.48, 0.0085], ["Zn", 0.7639, 0.6582, 0.1442], ["Zn", 0.6935, 0.2989, 0.4991], ["O", 0.765, 0.2092, 0.198], ["O", 0.5924, 0.2941, 0.0703], ["Zn", 0.4766, 0.2865, 0.6291], ["Zn", 0.4567, 0.3243, 0.9848], ["O", 0.9677, 0.872, 0.1179], ["Y", 0.4281, 0.8275, 0.8095], ["O", 0.6204, 0.2067, 0.6101], ["Zn", 0.1348, 0.5335, 0.0348], ["O", 0.623, 0.5292, 0.9103], ["O", 0.756, 0.0043, 0.3223], ["O", 0.5085, 0.0374, 0.7845], ["O", 0.3775, 0.4078, 0.5828], ["Zn", 0.2128, 0.8214, 0.6322], ["Zn", 0.2252, 0.348, 0.5714], ["Zn", 0.6462, 0.8837, 0.0492], ["Zn", 0.2347, 0.9972, 0.8668], ["O", 0.3756, 0.5797, 0.4143], ["Zn", 0.8911, 0.2864, 0.9052], ["Zn", 0.7827, 0.9016, 0.8169], ["Zn", 0.8483, 0.9017, 0.2298], ["O", 0.6117, 0.6499, 0.3963], ["O", 0.9587, 0.8895, 0.352], ["O", 0.0049, 0.0631, 0.7945], ["O", 0.7564, 0.2097, 0.8401], ["O", 0.0491, 0.6921, 0.7], ["O", 0.5949, 0.1884, 0.3617], ["O", 0.3869, 0.1642, 0.5467], ["Zn", 0.6712, 0.434, 0.0371], ["Zn", 0.3898, 0.4889, 0.172], ["O", 0.9175, 0.1702, 0.0267], ["O", 0.3575, 0.084, 0.2695], ["O", 0.3468, 0.6523, 0.7898], ["O", 0.155, 0.0082, 0.0073], ["Zn", 0.6444, 0.1256, 0.7584], ["O", 0.0004, 0.3001, 0.7926], ["Zn", 0.4772, 0.0447, 0.6251], ["O", 0.7511, 0.7455, 0.7529], ["Zn", 0.3761, 0.4128, 0.4036], ["Zn", 0.6295, 0.0715, 0.2505], ["Zn", 0.8152, 0.4618, 0.6674], ["O", 0.1698, 0.0488, 0.3949], ["Zn", 0.1155, 0.1927, 0.7749], ["Zn", 0.7367, 0.7536, 0.347], ["O", 0.1638, 0.5117, 0.8735], ["Y", 0.2284, 0.0698, 0.5758], ["O", 0.1049, 0.6849, 0.3369], ["O", 0.6497, 0.4937, 0.6539], ["O", 0.1319, 0.7074, 0.0012], ["O", 0.4795, 0.3137, 0.8015], ["O", 0.2269, 0.5291, 0.1757], ["O", 0.7132, 0.8113, 0.187], ["O", 0.2235, 0.848, 0.1946], ["Zn", 0.833, 0.5107, 0.3995], ["O", 0.5058, 0.7338, 0.6287], ["Zn", 0.8435, 0.1382, 0.3337], ["Zn", 0.8925, 0.5153, 0.9708], ["Zn", 0.6209, 0.2994, 0.2419], ["Zn", 0.6943, 0.6733, 0.8873], ["O", 0.8895, 0.0967, 0.5126], ["O", 0.7636, 0.9739, 0.9658], ["O", 0.3669, 0.8164, 0.3832], ["Y", 0.3821, 0.5953, 0.6073], ["Zn", 0.2061, 0.8537, 0.0265], ["O", 0.7156, 0.4006, 0.3737], ["Y", 0.0441, 0.6156, 0.5265], ["O", 0.7567, 0.0107, 0.6974], ["O", 0.4232, 0.6618, 0.1696], ["Y", 0.9487, 0.2993, 0.1589], ["O", 0.7483, 0.8154, 0.4945], ["O", 0.2261, 0.6805, 0.5594], ["O", 0.351, 0.9204, 0.6342], ["Y", 0.7247, 0.9891, 0.51], ["Zn", 0.255, 0.6909, 0.3969], ["O", 0.4806, 0.4054, 0.2777], ["Zn", 0.6095, 0.5125, 0.3063], ["O", 0.9009, 0.5198, 0.8021], ["O", 0.6384, 0.5534, 0.1464], ["Zn", 0.2818, 0.9445, 0.3217], ["O", 0.9952, 0.498, 0.1105], ["Zn", 0.4548, 0.1196, 0.4009], ["Zn", 0.5877, 0.4329, 0.7868], ["Zn", 0.3267, 0.527, 0.8876], ["Zn", 0.4054, 0.1621, 0.8297], ["Zn", 0.1611, 0.6855, 0.8272], ["Zn", 0.0528, 0.4557, 0.7609], ["O", 0.2285, 0.3323, 0.3996], ["Zn", 0.0393, 0.9035, 0.7429], ["O", 0.97, 0.228, 0.3285], ["O", 0.8562, 0.5811, 0.5492], ["Zn", 0.9997, 0.5885, 0.2502], ["Y", 0.9725, 0.0047, 0.9777], ["O", 0.846, 0.3218, 0.5858], ["O", 0.2023, 0.8477, 0.7986], ["O", 0.2582, 0.1207, 0.7658], ["Zn", 0.5248, 0.6285, 0.039], ["O", 0.8449, 0.6344, 0.2876], ["O", 0.5676, 0.769, 0.9484], ["O", 0.135, 0.2809, 0.1824], ["O", 0.9425, 0.8432, 0.8599], ["O", 0.5384, 0.9831, 0.4855], ["Zn", 0.4546, 0.8457, 0.5183]]}, "structure_after_r2scan": {"lattice_angstrom": [[12.243, 0.053, -0.393], [0.053, 11.74, 0.027], [-0.393, 0.027, 11.617]], "sites_fractional": [["Zn", 0.2669, 0.6819, 0.1717], ["O", 0.9591, 0.434, 0.3432], ["O", 0.0988, 0.9492, 0.5934], ["O", 0.5927, 0.034, 0.0877], ["O", 0.0813, 0.4623, 0.5915], ["Zn", 0.0731, 0.8264, 0.2636], ["Zn", 0.9021, 0.6989, 0.7676], ["Zn", 0.1424, 0.1612, 0.2847], ["O", 0.8259, 0.3792, 0.0252], ["Y", 0.6777, 0.6741, 0.5837], ["Zn", 0.4632, 0.6936, 0.3334], ["O", 0.3797, 0.1997, 0.9865], ["O", 0.8298, 0.669, 0.996], ["Zn", 0.9651, 0.7563, 0.0065], ["O", 0.1277, 0.2283, 0.5913], ["Y", 0.9906, 0.3103, 0.4848], ["Zn", 0.984, 0.9817, 0.4773], ["O", 0.3539, 0.9074, 0.9669], ["Zn", 0.1855, 0.4002, 0.2452], ["Y", 0.8626, 0.1638, 0.6968], ["Y", 0.7304, 0.1625, 0.0306], ["Y", 0.4136, 0.0483, 0.0778], ["O", 0.4321, 0.4874, 0.0013], ["Zn", 0.7646, 0.6575, 0.143], ["Zn", 0.687, 0.3386, 0.5305], ["O", 0.7807, 0.2227, 0.2119], ["O", 0.6034, 0.2955, 0.0812], ["Zn", 0.4695, 0.2859, 0.6263], ["Zn", 0.4747, 0.3273, 0.9798], ["O", 0.9696, 0.8739, 0.1246], ["Y", 0.4261, 0.8282, 0.8183], ["O", 0.6161, 0.222, 0.6128], ["Zn", 0.1271, 0.5383, 0.0233], ["O", 0.6447, 0.5179, 0.896], ["O", 0.7645, 0.9947, 0.3182], ["O", 0.5082, 0.0437, 0.7969], ["O", 0.3682, 0.411, 0.5966], ["Zn", 0.2107, 0.8292, 0.6312], ["Zn", 0.2155, 0.3681, 0.5638], ["Zn", 0.6623, 0.8868, 0.0379], ["Zn", 0.2322, 0.001, 0.8691], ["O", 0.3752, 0.5822, 0.4231], ["Zn", 0.9004, 0.2872, 0.9142], ["Zn", 0.7811, 0.9059, 0.8117], ["Zn", 0.8564, 0.8904, 0.2351], ["O", 0.6096, 0.6548, 0.3919], ["O", 0.9677, 0.8694, 0.3666], ["O", 0.9968, 0.0662, 0.7895], ["O", 0.7559, 0.2205, 0.844], ["O", 0.0357, 0.7159, 0.6926], ["O", 0.6056, 0.1595, 0.3618], ["O", 0.3909, 0.1597, 0.5422], ["Zn", 0.6757, 0.4348, 0.0389], ["Zn", 0.4002, 0.4848, 0.1631], ["O", 0.9175, 0.1713, 0.0384], ["O", 0.4078, 0.042, 0.2602], ["O", 0.3455, 0.6606, 0.7978], ["O", 0.1488, 0.0062, 0.0026], ["Zn", 0.6362, 0.1366, 0.7632], ["O", 0.0006, 0.3002, 0.7982], ["Zn", 0.4713, 0.0381, 0.6356], ["O", 0.7481, 0.7471, 0.7527], ["Zn", 0.3761, 0.4173, 0.4052], ["Zn", 0.6275, 0.0478, 0.2465], ["Zn", 0.8297, 0.4725, 0.6679], ["O", 0.1964, 0.0422, 0.3771], ["Zn", 0.1083, 0.1877, 0.7625], ["Zn", 0.7312, 0.7582, 0.3474], ["O", 0.1676, 0.5189, 0.8638], ["Y", 0.2302, 0.0776, 0.5623], ["O", 0.0989, 0.6647, 0.3413], ["O", 0.6648, 0.4794, 0.6399], ["O", 0.123, 0.7103, 0.9955], ["O", 0.4977, 0.3038, 0.804], ["O", 0.2399, 0.5206, 0.1544], ["O", 0.7167, 0.8117, 0.183], ["O", 0.2155, 0.8309, 0.1991], ["Zn", 0.8217, 0.5091, 0.3932], ["O", 0.5067, 0.7232, 0.6361], ["Zn", 0.8486, 0.1313, 0.3365], ["Zn", 0.8872, 0.5175, 0.9686], ["Zn", 0.6353, 0.2889, 0.2592], ["Zn", 0.6913, 0.6708, 0.8832], ["O", 0.8791, 0.0997, 0.5155], ["O", 0.7714, 0.9796, 0.9628], ["O", 0.3589, 0.8069, 0.3911], ["Y", 0.3746, 0.5977, 0.618], ["Zn", 0.2025, 0.8551, 0.0295], ["O", 0.7017, 0.4024, 0.3789], ["Y", 0.0305, 0.6338, 0.5252], ["O", 0.7432, 0.0207, 0.6952], ["O", 0.4243, 0.6619, 0.1705], ["Y", 0.9438, 0.3122, 0.1771], ["O", 0.739, 0.8234, 0.4977], ["O", 0.2166, 0.6816, 0.5656], ["O", 0.3496, 0.9178, 0.6413], ["Y", 0.7081, 0.0019, 0.5036], ["Zn", 0.2474, 0.6835, 0.401], ["O", 0.4782, 0.4031, 0.2846], ["Zn", 0.6, 0.5146, 0.3032], ["O", 0.9142, 0.5314, 0.8036], ["O", 0.6396, 0.5562, 0.1453], ["Zn", 0.2975, 0.9388, 0.3066], ["O", 0.0019, 0.5009, 0.104], ["Zn", 0.4631, 0.1111, 0.4036], ["Zn", 0.6117, 0.4126, 0.7768], ["Zn", 0.3229, 0.5316, 0.8933], ["Zn", 0.3987, 0.1675, 0.8274], ["Zn", 0.1533, 0.6917, 0.8231], ["Zn", 0.0522, 0.4517, 0.7577], ["O", 0.2303, 0.3537, 0.3966], ["Zn", 0.039, 0.9059, 0.7434], ["O", 0.9919, 0.1941, 0.3366], ["O", 0.8518, 0.5876, 0.5441], ["Zn", 0.9908, 0.5756, 0.2516], ["Y", 0.9722, 0.0089, 0.9803], ["O", 0.8488, 0.3266, 0.5909], ["O", 0.1949, 0.8517, 0.7986], ["O", 0.254, 0.1219, 0.7637], ["Zn", 0.526, 0.6397, 0.0464], ["O", 0.8462, 0.6405, 0.2919], ["O", 0.5705, 0.7672, 0.9467], ["O", 0.1212, 0.2739, 0.1713], ["O", 0.9387, 0.8482, 0.8586], ["O", 0.5322, 0.9738, 0.5016], ["Zn", 0.4484, 0.8397, 0.5285]]}, "run_times": ["r²SCAN and HSE06 on the channel's crystal in our DFT code (4 atoms): 11 s on 16 vCPUs (Intel Xeon).", "melt, quench and vibrations of the glass with PET-MAD, 6 runs (126 atoms): 2,283 to 2,630 s each on 4 vCPUs (AMD EPYC).", "r²SCAN relaxation of the glass in our DFT code, 6 runs (126 atoms): 142 to 496 s each on 16 vCPUs (Intel Xeon).", "levels of the glass in our DFT code, once with HSE06 and twice with dielectric-dependent PBE0, 6 runs (126 atoms): 652 to 1,145 s each on 16 vCPUs (Intel Xeon).", "melt and quench of the insulator on the channel with PET-MAD, 10 runs (303 atoms): 1,214 to 1,772 s each on 16 vCPUs (AMD EPYC).", "r²SCAN relaxation of the stack in our DFT code, 10 runs (393 atoms): 318 to 1,704 s each on 16 vCPUs (Intel Xeon)."]}